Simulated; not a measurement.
{"material": "amorphous Bi₁₃Al₈Te₇₉ oxide", "nominal_atomic_percent": {"Al": 2.76, "Bi": 4.49, "O": 65.46, "Te": 27.29}, "how_its_cells_were_made": "The learned potential PET-MAD-S 1.6 cooled 6 melts of about 100 atoms (starting temperature 2800 to 3200 K) at 62 to 69 K/ps, with its pressure corrected to DFT's, to 45% of their starting temperature, and then to 300 K in a few ps. VASP, in r²SCAN+rVV10 without spin, then relaxed each glass's atoms and volume at 0 K. Springs kept the hot anions from pairing. So fast a quench leaves more disorder than a real glass has, and the composition may really crystallise or unmix.", "cell": "Number 6 of 6. One cell's values scatter about the glass's.", "atoms_in_the_cell": {"Al": 3, "Bi": 5, "O": 66, "Te": 27}, "structure": {"method": "A learned potential's quench, last relaxed in r²SCAN+rVV10 by our DFT code.", "cubic_cell_side_angstrom": 11.653, "positions_angstrom": {"Al": [[8.91, 0.34, 5.52], [11.36, 4.85, 0.04], [2.65, 4.72, 0.27]], "Bi": [[6.48, 10.43, 7.69], [2.2, 6.89, 3.21], [1.04, 5.09, 6.47], [10.85, 4.74, 3.22], [7.22, 2.91, 3.1]], "O": [[1.44, 9.05, 7.81], [3.89, 4.73, 1.56], [7.99, 8.1, 7.47], [7.24, 0.71, 6.53], [2.6, 3.11, 11.11], [9.94, 5.63, 0.7], [0.03, 9.64, 1.46], [4.47, 4.74, 4.21], [11.23, 3.41, 6.38], [10.72, 8.21, 6.36], [1.24, 0.26, 3.03], [10.62, 10.02, 8.57], [4.98, 11.21, 5.51], [9.0, 2.19, 5.06], [5.38, 6.8, 5.52], [5.78, 0.37, 9.13], [0.89, 5.25, 4.38], [2.56, 6.88, 5.7], [2.33, 7.73, 1.07], [9.09, 1.26, 11.42], [9.3, 7.33, 10.3], [9.58, 9.24, 3.29], [4.35, 6.47, 8.15], [4.19, 8.9, 4.73], [6.29, 9.16, 9.52], [8.66, 2.1, 8.86], [2.06, 10.86, 5.58], [3.06, 1.07, 9.23], [3.15, 5.67, 10.55], [1.13, 5.05, 1.04], [7.44, 6.69, 0.38], [2.93, 8.31, 9.86], [7.81, 11.64, 4.04], [2.05, 9.1, 3.45], [9.52, 5.92, 8.24], [0.01, 7.71, 11.15], [5.09, 2.48, 2.56], [7.29, 4.43, 9.3], [10.47, 0.17, 4.39], [5.58, 8.97, 0.28], [6.65, 2.36, 11.01], [6.92, 4.89, 2.36], [2.53, 3.76, 5.81], [0.06, 7.46, 3.16], [6.83, 3.91, 5.07], [5.22, 7.11, 2.19], [9.21, 2.99, 1.9], [9.52, 4.9, 4.89], [3.65, 1.84, 4.68], [7.25, 5.55, 6.86], [7.19, 8.89, 2.87], [11.49, 5.28, 9.98], [3.07, 10.53, 1.06], [11.17, 3.07, 11.63], [8.69, 10.16, 6.02], [1.12, 11.57, 8.01], [4.5, 0.86, 11.46], [1.49, 0.7, 11.35], [8.17, 10.94, 9.08], [4.8, 2.12, 6.96], [8.32, 9.38, 0.08], [6.32, 10.97, 1.88], [2.3, 3.26, 8.25], [3.94, 10.33, 7.81], [11.57, 2.65, 3.2], [9.94, 0.58, 7.07]], "Te": [[9.76, 0.27, 8.93], [11.56, 9.35, 3.37], [7.66, 6.3, 8.55], [6.81, 10.23, 10.98], [3.21, 10.53, 4.21], [9.17, 7.41, 0.59], [9.33, 3.6, 6.27], [1.58, 2.17, 9.81], [8.21, 10.58, 2.53], [3.99, 7.86, 6.39], [3.6, 3.35, 3.28], [4.28, 7.03, 9.95], [0.06, 10.15, 7.01], [5.77, 1.22, 5.41], [5.54, 4.91, 6.01], [8.27, 3.14, 10.39], [5.83, 5.71, 1.1], [5.02, 1.85, 9.89], [10.96, 6.98, 9.37], [2.91, 0.7, 0.96], [2.84, 2.1, 6.68], [5.41, 9.2, 2.15], [8.92, 8.31, 5.8], [10.35, 1.75, 1.07], [1.36, 8.98, 0.14], [2.5, 10.4, 8.91], [0.38, 1.22, 4.38]]}}, "density": {"method": "The volume that VASP's r²SCAN+rVV10 gave after the learned potential's quench.", "known_error": "It was 4% from the measured density (root mean square) in 45 oxide glasses and dense films.", "g_per_cm3": 5.9}, "thermal_conductivity": {"method": "Calculated by the harmonic theory of Allen and Feldman, in r²SCAN+rVV10 without spin, by our plane-wave PAW DFT code. That relaxed the cell's atoms again at its volume, to 0.003 eV/Å, and found its force constants by perturbation theory, at 500 eV and Γ. They were interpolated to 4×4×4 wavevectors, with the long-ranged forces of the Born charges. A mode's diffusivity sums its couplings to the others by the heat flux, and we gave that sum's delta function a Gaussian's standard deviation of 0.91 meV, which is four spacings of the lower half of the modes. The modes have Bose–Einstein statistics, and the structure is frozen at every temperature. Anharmonicity, the long free paths of sound waves, any electrons' heat and a film's interfaces are left out.", "known_error": "It usually reads low, and it failed its check on films. For about 55 bulk oxide glasses at room temperature, it gave a median 0.8 of the measured value, and 0.65 to 1.1 for eight in ten. About a quarter of those were measured as diffusivities, which we multiplied by our own heat capacities. For 19 oxide and nitride films the median was 0.8 too, but that range was 0.5 to 1.6, and it predicted the changes between one laboratory's films no better than assuming none. In–Zn and In–Ga–Zn oxides read 0.45 to 0.75, and no oxide of Hf or Zr could be checked. Other temperatures are nearly unchecked, and the cold values can be much lower still, as Si₃N₄'s was at 100 K.", "at_300_k_w_per_m_k": 0.502, "along_x_y_and_z_at_300_k_w_per_m_k": [0.52, 0.492, 0.495], "by_temperature_w_per_m_k": {"100 K": 0.289, "150 K": 0.373, "200 K": 0.432, "250 K": 0.473, "300 K": 0.502, "400 K": 0.54, "500 K": 0.561, "600 K": 0.573}}, "dielectric_response": {"method": "Perturbation theory in r²SCAN+rVV10 by our DFT code, on a shifted 2×2×2 mesh, with the ions' part from the harmonic modes at Γ. One soft mode can dominate that part in a cell.", "known_error": "These weren't themselves checked against measurements. In 356 oxide cells both constants were a median 2% above those of a method in VASP, whose static constant erred by about 25% against measured oxides. That one was 1.6 to 1.8 times too high for five of nine films with much La or Zr, and only 0.4 to 0.6 of the four highest measured constants, those of Nb₂O₅, SrTa₂O₆, LaLuO₃ and a bismuth borate.", "electronic_dielectric_constant": 4.55, "static_dielectric_constant": 39.4, "mean_born_charges_e": {"Al": 3.36, "Bi": 4.43, "O": -2.21, "Te": 4.21}}, "run_times": ["r²SCAN+rVV10 relaxation, perturbation theory with a field and Allen–Feldman sums in our DFT code (101 atoms): 723 s on 16 vCPUs (AMD EPYC)."]}